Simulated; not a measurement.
{"formula": "W2RuB2", "space_group": "P4/mnc", "property": "relaxed structure and formation energy", "method": {"name": "r²SCAN", "program": "our DFT code", "known_error": "On alloys and other crystals with few anions or none in our tests, it missed measured formation enthalpies by 0.05 eV per atom and volumes by 1.5% on average. Its competing phases and elements may have used any of our builds. Put on one zero, their energies agreed within 0.13 meV per atom in nine of ten, but about one magnetic run in fifty ended in another state."}, "notes": ["A learned potential took the relaxation's first steps, and DFT finished it. No distortion of lower symmetry was looked for, except any that an order of spins or orbitals brings, so the crystal may be unstable against one.", "The values with spin–orbit coupling rest on a further run, with no atom moved. All the others leave it out. In our tests on six compounds, our DFT code and VASP differed by 0.01 eV per atom on average in the coupling's effect on the formation energy.", "The hull is built from a list of measured and predicted phases of these elements, in the same method. Most of those were relaxed by a learned potential and then loosely by DFT, which in a few left the potential's cell as it was.", "In our tests the cohesive energies of 22 transition metals missed by 0.4 eV per atom on average, and a compound carries its elements' errors in proportion.", "The states at the Fermi level are averaged over about 0.1 eV.", "The formation energy is relative to bcc W, hcp Ru and α-rhombohedral B."], "structure": {"cell": {"a": 5.864, "c": 6.427}, "sites": [["W", "8h", 0.1572, 0.3081, 0], ["Ru", "4e", 0, 0, 0.2895], ["B", "8g", 0.1128, 0.6128, 0.25]], "relaxed_in": "r²SCAN", "before_relaxation": {"source": "a calculated one from the Open Quantum Materials Database", "space_group": "P4/mnc", "cell": {"a": 5.889, "c": 6.481}, "sites": [["W", "8h", 0.1565, 0.3077, 0], ["Ru", "4e", 0, 0, 0.2893], ["B", "8g", 0.1126, 0.6126, 0.25]]}}, "values": {"formation_energy_eV_per_atom": -0.316, "energy_above_hull_meV_per_atom": 5, "cohesive_energy_eV_per_atom": 7.24, "band_gap_eV": 0.0, "states_at_fermi_level_per_eV_per_atom": 0.27, "unenhanced_sommerfeld_coefficient_mJ_per_K2_per_mol_of_atoms": 0.64, "density_g_per_cm3": 14.74, "volume_Å3_per_atom": 11.05, "magnetic_order": "none", "formation_energy_with_spin_orbit_eV_per_atom": -0.298, "band_gap_with_spin_orbit_eV": 0.0, "states_at_fermi_level_with_spin_orbit_per_eV_per_atom": 0.27, "dimensions_of_bonding": 3, "is_polar": false, "nearest_neighbours_Å": {"B–B": 1.87, "W–B": 2.3, "Ru–B": 2.38}, "neighbours": {"W": "6 B (2 at 2.30, 2 at 2.39 and 2 at 2.42 Å), 4 Ru (2 at 2.67 and 2 at 2.75 Å) and 7 W at 2.87 to 3.26 Å", "Ru": "4 B at 2.38 Å, 8 W (4 at 2.67 and 4 at 2.75 Å) and 1 Ru at 2.71 Å", "B": "1 B at 1.87 Å, 6 W (2 at 2.30, 2 at 2.39 and 2 at 2.42 Å) and 2 Ru at 2.38 Å"}, "lowest_mixture_of_other_formulas": [{"formula": "WB", "space_group": "I4_1/amd", "share_of_atoms": 0.6, "formation_energy_eV_per_atom": -0.379, "structure_is_from": "the Materials Project"}, {"formula": "WRu2B", "space_group": "C2/m", "share_of_atoms": 0.4, "formation_energy_eV_per_atom": -0.222, "structure_is_from": "our own calculations"}], "energy_above_that_mixture_meV_per_atom": 0}, "notes_on_the_results": {"notes": ["The crystal lies 5 meV per atom above another structure of this formula, one built by analogy with a form of Mo₂RuB₂, in space group Pnnm. That structure has a formation energy of −0.321 eV per atom and 11.1 Å³ per atom, and is listed with 20 atoms in its primitive cell. On its own mesh of k-points, that structure's gap is zero in r²SCAN.", "No lower state came from starting with parallel or opposed spins.", "It has no gap, as the valence and conduction bands overlap, by at least 0.45 eV.", "With spin–orbit coupling it has no gap, as the valence and conduction bands overlap by at least 0.34 eV. Without it there is none, as they overlap by at least 0.45 eV. The two overlaps come from different k-points, so a change in them needn't all be the coupling's."]}, "run_times": {"relaxation_and_ground_state": ["The learned potential PET-MAD, first guess at the structure, which DFT may not use (20 atoms): 13 s on 4 vCPUs (AMD EPYC).", "Our DFT code, r²SCAN single point, 7 runs (20 atoms): from 15 s (150 k-points, light settings) to 46 s (150 k-points, spin-polarised, light settings) on 4 vCPUs (Intel Xeon), summing to 3.6 min.", "Our DFT code, r²SCAN single point, 4 runs: from 9 s (20 atoms, 150 k-points, spin-polarised, light settings) to 39 s (40 atoms, 75 k-points, spin-polarised, light settings) on 16 vCPUs, summing to 75 s.", "Our DFT code, r²SCAN relaxation (20 atoms, 192 k-points, 7 steps): 21 s on 16 vCPUs (Intel Xeon).", "Our DFT code, r²SCAN single point with band energies, 4 runs (20 atoms, 192 k-points): from 13 s (bands at 34 k-points) to 26 s (bands at 336 k-points) on 16 vCPUs (Intel Xeon), summing to 76 s.", "Our DFT code, r²SCAN single point with density of states (20 atoms, 5×5×5 k-mesh, 10×10×10 k-mesh for the density of states): 14 s on 16 vCPUs (Intel Xeon).", "Our DFT code, r²SCAN+SOC single point with density of states (20 atoms, 5×5×5 k-mesh, 10×10×10 k-mesh for the density of states): 57 s on 16 vCPUs (Intel Xeon).", "Our DFT code, r²SCAN+SOC single point with band energies (20 atoms, 5×5×5 k-mesh, bands at 14 k-points): 9 s on 16 vCPUs (AMD EPYC).", "Together these used 83 vCPU-minutes."]}}